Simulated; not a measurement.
{"formula": "Rb2NpS2Cl2", "space_group": "I4/mmm", "property": "orbital make-up of the electronic states", "method": {"name": "r²SCAN+rVV10, with Löwdin's projections of the states", "program": "our DFT code", "known_error": "In our tests on 61 crystals, our DFT code and VASP agreed within 0.05 eV on a centre and 1 point on a share nine times in ten, but another choice of orbitals often changes a share by 10 to 60% of itself, and typically moves a centre by 0.1 eV, or by 0.3 for an early metal's d and 0.7 for a metal's p."}, "notes": ["Our DFT code projects the states on free atoms' orbitals, made orthogonal by Löwdin's method, and our own script averages over energy, so counts and shares are approximate.", "A shell's centre is the mean energy of the middle 80% of its filled states, over all its element's atoms, and its marks are the means around their 10% and 90% points. Its count includes its share of the bonds, so a formally empty shell has one too.", "Energies are from the valence-band top, and states are counted down to −12 eV, or −17 for Rb 4p, Np 6d, S 3p and Cl 3p. A shell may have gaps between its marks, so its centre is a mean and needn't be a level. Weight in a distant band can pull a mark far out, and the centre too.", "In reality the 5f states of Np are much changed by spin–orbit coupling and by correlation, which are left out, so their figures are only a rough guide.", "The shares of the highest filled and the lowest empty state are means over any states that are degenerate with them. Those within 0.3 eV can differ, since a flatter band nearby can outweigh that state.", "The rest of the states lies in shells that aren't named, such as most elements' outer s, or in no orbital, as between the atoms. Most metals' empty p shells aren't projected on, so their neighbours' counts and shares take in part of that weight.", "The d shell of Np is wide enough to take in part of the neighbours' states, so its weight in the filled states can be too high.", "These states are calculated without spin–orbit coupling, which would split Rb 4p.", "The remaining notes are on the crystal's structure and ground state.", "A partly filled 5f shell has several states in r²SCAN, and a calculation can end in one that is up to 0.1 eV per atom above the lowest, with another gap and another ranking of the magnetic orders.", "The ground state's moments on neptunium are the spins alone, without the orbital moments that spin–orbit coupling brings. The real moments on neptunium, and their order, may be quite different, or they may vanish.", "r²SCAN puts the filled 5f levels of neptunium too high and the empty ones too low, so the real gap may be much wider than r²SCAN's.", "r²SCAN+rVV10 can choose the wrong magnetic order, or give one to a crystal that really has none."], "values": {"filled_shells": {"Rb 4p": {"electrons_per_atom": 6.0, "centre_eV": -10.47, "lower_mark_eV": -10.6, "upper_mark_eV": -10.3}, "Np 6d": {"electrons_per_atom": 2.4, "centre_eV": null, "lower_mark_eV": null, "upper_mark_eV": -1.6}, "Np 5f": {"electrons_per_atom": 3.9, "centre_eV": -0.87, "lower_mark_eV": -2.2, "upper_mark_eV": -0.2}, "S 3p": {"electrons_per_atom": 4.6, "centre_eV": -1.84, "lower_mark_eV": -3.3, "upper_mark_eV": -0.7}, "Cl 3p": {"electrons_per_atom": 5.5, "centre_eV": -3.2, "lower_mark_eV": -3.9, "upper_mark_eV": -2.6}}, "shares_within_0.3_eV_of_the_valence_band_top_percent": {"Np 5f": 58, "S 3p": 37, "Cl 3p": 2, "Np 6d": 2, "the rest": 1}, "shares_within_0.3_eV_of_the_conduction_band_bottom_percent": {"Np 5f": 83, "S 3p": 9, "Cl 3p": 2, "Np 6d": 2, "the rest": 4}, "shares_of_the_highest_filled_state_percent": {"S 3p": 99, "the rest": 1}, "shares_of_the_lowest_empty_state_percent": {"Np 5f": 83, "S 3p": 6, "Np 6d": 3, "Cl 3p": 1, "the rest": 6}}, "structure": {"cell": {"a": 5.238, "c": 16.474}, "sites": [["Rb", "4e", 0, 0, 0.3624], ["Np", "2a", 0, 0, 0], ["S", "4c", 0, 0.5, 0], ["Cl", "4e", 0, 0, 0.1651]], "relaxed_in": "r²SCAN+rVV10", "starting_structure": "a calculated one from the Alexandria database"}, "ground_state": {"method": "r²SCAN+rVV10", "program": "our DFT code", "energy_above_hull_meV_per_atom": null, "magnetic_order": "antiferromagnetic"}, "notes_on_the_results": {"notes": ["Part of Np 6d lies far down, among the s bands, which pull its lower mark down to −12.7 eV, and can pull its centre too, which comes out at −4.56 eV, so neither is given as a value.", "The highest energy at which Rb 4p holds most of the states is −10.24 eV, and the next band begins 6.05 eV above that.", "The remaining notes are on the crystal's structure and ground state.", "The f electrons can settle in several states here, and a plain start needn't reach the lowest. So after a first relaxation and search of the magnetic orders, our DFT code searched for it, on coarse settings and with no symmetry imposed. The r²SCAN+rVV10 structure and order were then found again, starting from that search's orbitals. A lower state may still exist, as in a larger cell. The crystal isn't compared with competing phases, since their orbitals weren't searched in that way. The ground state wasn't run with spin–orbit coupling, since such a run can't be started from chosen orbitals here."]}, "run_times": {"this_property": ["Our DFT code, r²SCAN+rVV10 single point with density of states (14 atoms, 4×4×4 k-mesh, 8×8×8 k-mesh for the density of states, spin-polarised): 90 s on 16 vCPUs (Intel Xeon)."]}}